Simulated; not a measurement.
{"formula": "Ba4Pd2Pt", "space_group": "I-42d", "property": "relaxed structure and formation energy", "method": {"name": "r²SCAN", "program": "our DFT code", "known_error": "On alloys and other crystals with few anions or none in our tests, it missed measured formation enthalpies by 0.05 eV per atom and volumes by 1.5% on average. Its competing phases and elements may have used any of our builds. Put on one zero, their energies agreed within 0.13 meV per atom in nine of ten, but about one magnetic run in fifty ended in another state."}, "notes": ["A learned potential took the relaxation's first steps, and DFT finished it. No distortion of lower symmetry was looked for, except any that an order of spins or orbitals brings, so the crystal may be unstable against one.", "The values with spin–orbit coupling rest on a further run, with no atom moved. All the others leave it out. In our tests on six compounds, our DFT code and VASP differed by 0.01 eV per atom on average in the coupling's effect on the formation energy.", "The hull is built from a list of measured and predicted phases of these elements, in the same method. Most of those were relaxed by a learned potential and then loosely by DFT, which in a few left the potential's cell as it was.", "In our tests the cohesive energies of 22 transition metals missed by 0.4 eV per atom on average, and a compound carries its elements' errors in proportion.", "The states at the Fermi level are averaged over about 0.1 eV.", "The formation energy is relative to bcc Ba, fcc Pd (ferromagnetic in r²SCAN, unlike the real metal; the moments lower that metal by about 10 meV per Pd atom) and fcc Pt.", "Our list of phases has no other structure of this formula, so none was compared."], "structure": {"cell": {"a": 9.763, "c": 9.756}, "sites": [["Ba", "16e", 0.0608, 0.1889, 0.3105], ["Pd", "8d", 0.3769, 0.25, 0.125], ["Pt", "4a", 0, 0, 0]], "relaxed_in": "r²SCAN", "before_relaxation": {"source": "a calculated one from the Alexandria database", "space_group": "I-42d", "cell": {"a": 9.869, "c": 9.874}, "sites": [["Ba", "16e", 0.0613, 0.1886, 0.3099], ["Pd", "8d", 0.3771, 0.25, 0.125], ["Pt", "4a", 0, 0, 0]]}}, "values": {"formation_energy_eV_per_atom": -0.61, "energy_above_hull_meV_per_atom": 36, "cohesive_energy_eV_per_atom": 3.76, "band_gap_eV": 0.0, "states_at_fermi_level_per_eV_per_atom": 0.44, "unenhanced_sommerfeld_coefficient_mJ_per_K2_per_mol_of_atoms": 1.04, "density_g_per_cm3": 6.84, "volume_Å3_per_atom": 33.21, "magnetic_order": "none", "formation_energy_with_spin_orbit_eV_per_atom": -0.586, "band_gap_with_spin_orbit_eV": 0.0, "states_at_fermi_level_with_spin_orbit_per_eV_per_atom": 0.46, "dimensions_of_bonding": 3, "is_polar": false, "nearest_neighbours_Å": {"Ba–Pt": 3.15, "Ba–Pd": 3.16}, "neighbours": {"Ba": "2 Pt at 3.15 and 3.60 Å, 4 Pd (2 at 3.16 to 3.18 and 2 at 3.62 to 3.63 Å) and 3 Ba (1 at 3.81, 1 at 3.87 and 1 at 3.90 Å)", "Pd": "8 Ba (4 at 3.16 to 3.18 and 4 at 3.62 to 3.63 Å)", "Pt": "8 Ba (4 at 3.15 and 4 at 3.60 Å)"}, "lowest_mixture_of_other_formulas": [{"formula": "BaPd", "space_group": "P6_3/mmc", "share_of_atoms": 0.571, "formation_energy_eV_per_atom": -0.589, "structure_is_from": "the Materials Project"}, {"formula": "Ba2Pt", "space_group": "R-3m", "share_of_atoms": 0.429, "formation_energy_eV_per_atom": -0.723, "structure_is_from": "Alexandria"}], "energy_above_that_mixture_meV_per_atom": 36}, "notes_on_the_results": {"notes": ["No lower state came from starting with parallel spins."]}, "run_times": {"relaxation_and_ground_state": ["The learned potential PET-MAD, first guess at the structure, which DFT may not use (14 atoms): 8 s on 4 vCPUs (AMD EPYC).", "Our DFT code, r²SCAN single point, 5 runs (14 atoms): from 18 s (72 k-points, light settings) to 43 s (192 k-points) on 4 vCPUs (AMD EPYC), summing to 2.4 min.", "Our DFT code, r²SCAN relaxation (14 atoms, 5×5×5 k-mesh, 5 steps): 16 s on 16 vCPUs (AMD EPYC).", "Our DFT code, r²SCAN single point with band energies (14 atoms, 5×5×5 k-mesh, bands at 59 k-points): 18 s on 16 vCPUs (AMD EPYC).", "Our DFT code, r²SCAN single point with density of states (14 atoms, 45 k-points, 360-point k-mesh for the density of states): 13 s on 16 vCPUs (AMD EPYC).", "Our DFT code, r²SCAN+SOC single point with density of states (14 atoms, 45 k-points, 360-point k-mesh for the density of states): 47 s on 16 vCPUs (AMD EPYC).", "Together these used 35 vCPU-minutes."]}}